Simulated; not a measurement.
{"formula": "AgRuF5", "space_group": "C2/c", "property": "Mössbauer parameters", "of": {"nucleus": "99Ru"}, "method": {"name": "r²SCAN", "program": "dft", "known_error": "In our tests its isomer shifts missed 11 measured ones by 0.06 mm/s on average, of a range of 1.9."}, "notes": ["The parameters are for atoms at rest. Velocities are for the γ ray of 89.4 keV. The coupling is eQVzz, for the excited level's tabulated quadrupole moment Q of +231 mb (Stone, IAEA, INDC(NDS)-0833, 2021).", "The hyperfine field rests on the calculated magnetic order, leaves out its orbital and dipolar parts, which can be as large, and isn't given as a value. In our tests on two oxides, with parallel spins, it was 0.9 and 2.9 times the measured one.", "The isomer shift is against Ru metal, from the density at the nucleus by a straight line that is fitted to the measured shifts of 11 sites. Four of those are complex ions, which we calculated in salts of our own choice. We haven't compared this nucleus's calculated couplings with measured ones.", "The gradients are those of the magnetic state, whose order, uneven filling of the orbitals or slight distortion can give a site a gradient or an asymmetry that the structure's symmetry forbids.", "The gradient at Ru depends on how its open d shell is filled, which spin–orbit coupling, left out here, can change. In our tests on four salts of Fe with nearly degenerate d orbitals, the splittings were mostly 1.6 to 3 times too large.", "The remaining notes are on the crystal's structure and ground state.", "r²SCAN can choose the wrong magnetic order, or give one to a crystal that really has none."], "caution": "The crystal's structure or ground state is in some doubt; see the notes after the results.", "values": {"sites": {"Ru": {"isomer_shift_mm_per_s": -0.42, "quadrupole_coupling_mm_per_s": -1.12, "Vzz_1e21_V_per_m2": -14.5, "asymmetry": 0.61, "Vzz_axis": "towards a neighbouring F", "contact_hyperfine_field_T": null}}}, "structure": {"cell": {"a": 9.015, "b": 6.755, "c": 7.583, "beta": 111.43}, "sites": [["Ag", "4e", 0, 0.4711, 0.25], ["Ru", "4a", 0, 0, 0], ["F", "4e", 0, 0.0874, 0.25], ["F", "8f", 0.0519, 0.2776, 0.9847], ["F", "8f", 0.2158, 0.0645, 0.6117]], "relaxed_in": "r²SCAN", "starting_structure": "a calculated one from the Alexandria database"}, "ground_state": {"method": "r²SCAN", "program": "dft", "energy_above_hull_meV_per_atom": 15, "magnetic_order": "antiferromagnetic"}, "notes_on_the_results": {"notes": ["At Ru the calculation gives a contact hyperfine field of size 41.0 T.", "By Löwdin's projections, Ru's d orbitals hold 5.88 electrons, and dxy + dx²−y² − (dxz + dyz)/2 − dz² is −0.38, with z along the axis of Vzz. These counts move charge from anions to cations, so they compare only between sites with like neighbours, and to about 0.03 electron. A positive imbalance makes Vzz more positive, but uneven p orbitals, which aren't counted, often outweigh it.", "The remaining notes are on the crystal's structure and ground state.", "The crystal lies 15 meV per atom above another structure of this formula, one built by analogy with a form of AgGeF₅, in space group C2/c too but with its atoms arranged differently.", "Without a U, the gap in r²SCAN of a compound with moments on an open d shell can be several times too narrow.", "The ground state leaves out spin–orbit coupling, which is strong on Ru, and can change or remove the moments, and with them the order and any gap."]}, "run_times": {"this_property": ["r²SCAN single point with electric field gradients (14 atoms, 192 k-points, spin-polarised): 27 s on 16 vCPUs (AMD EPYC).", "r²SCAN single point (14 atoms, 192 k-points, spin-polarised): 36 s on 16 vCPUs (AMD EPYC).", "Together these used 17 vCPU-minutes."]}}